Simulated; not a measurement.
{"what": "The least recoil energy that knocks O off a surface, as in sputtering and in the ion step of plasma atomic layer etching", "surface": "bare anatase TiO₂(101)", "kick": "It's given to the O atom, along the outward normal.", "series": "Other records change the material, its ending, the modifier, its coverage, the kicked atoms or the angle.", "method": "Born–Oppenheimer molecular dynamics in plane-wave PAW DFT, with r²SCAN in VASP, a cutoff of 400 eV and no dipole correction. It has Γ alone, Gaussian smearing of 0.08 eV, whose free energy it follows, and the PAW files O and Ti_pv.", "search": "The kicked atoms are given one common velocity, and the rest start still, at 0 K. Velocity Verlet moves them on VASP's forces, with no thermostat and a time step that keeps each move under about 0.1 Å. As bonds stretch, the electrons are solved again from spin-polarised starts, and a lower state is taken. A trial near the threshold then goes back to about where that state became the lower. The energy that it still gains is added to the outward motion of the kicked atoms and their ligands. A trial ends once the leading atom has turned back, or has come clear, with whatever it carries, by 2.5 Å more than the covalent radii's sum and at least 4 Å, or by 0.8 Å less once it's over the whole slab and pulled by under 0.2 eV/Å. One that does neither in 1.6 ps or 700 steps, or that nears the slab's next image, counts as not leaving. One that is clear counts as leaving if it has energy to spare. That is its kinetic energy along the normal, less the binding that remains and the numerical drift of the total energy, of which a hot molecule, or one with atoms that weren't kicked, is charged only its rise's share. The binding comes from the slab and the fragment calculated apart, each neutral and as it stands. Kicks are tried until one that takes it off and one that doesn't lie within 6%. That assumes that a stronger kick never does less, which can fail where the atom runs into others or can take them with it. Where that seemed likely, a weaker kick was tried too.", "limits": "This is one site and one direction, and counts only the first flight. What leaves is taken to be neutral, and the electrons stay in their lowest state that was found. Their total spin is free to change, which a real flight may be too quick for, and would then cost more. There are no vibrations, which would spread the threshold, and no spin–orbit coupling, which would lower it for a heavy open-shell atom. It isn't the ion energy at which sputtering begins, since an ion passes on only part of its energy, and that has to be turned outwards.", "check_against_measurements": "Three thresholds in r²SCAN were checked against electron-beam damage. A threshold's largest part is the energy to free an atom, which was checked by 24 elements' cohesive energies, without zero-point or spin–orbit terms. In r²SCAN those are a mean of 0.36 eV (6%) off, and the differences between elements 0.51 eV (25%), of which 94% have the right sign. The three thresholds meet the marks that were set beforehand, and those differences miss theirs, of 20%. Neither check has a surface of this sort, so it's unchecked.", "slab": "Ti₄₈O₉₆, over 116 Å². The slab was cut from the bulk crystal, with 4 corrugated layers, of which the lowest is held. Its back is bare and relaxed. Its lattice is r²SCAN+rVV10's, from our DFT code. Its free atoms were relaxed in r²SCAN in VASP, to a largest force of 0.03 eV/Å.", "threshold_in_r²SCAN": {"eV": 9.69, "between_eV": [9.428, 9.947], "found": "as the middle of those two kicks, to within 2.7%", "the_O_leaves_just_above_it_as": "O", "ratio_to_the_frozen_removal_energy": 1.14}, "the_kicked_atoms": {"about": "In r²SCAN, before the kick. Bonds are judged by distance, up to 1.25 times the covalent radii's sum, but none is counted between a compound's cations, and only one for an H on a non-metal. Bader's charges scatter by about 0.1 e between like atoms.", "kicked_mass_Da": 16.0, "depth_of_the_O_under_the_highest_atom_Å": 0.0, "bonds_to_the_rest_Å": {"O–Ti": [1.83, 1.85]}, "Bader_charges_e": {"the_kicked_O": -1.0, "mean_of_the_atoms_that_hold_it": {"Ti": 2.24}}, "the_slab's_gap_on_these_k_points_eV": 2.86}, "frozen_removal_energy": {"about": "The energy to take the kicked atoms far away with every atom frozen, theirs and the slab's, as single points on the r²SCAN structure. The slab and the free atoms are each neutral, and each the lowest that a few starting spins led to. The other methods start from r²SCAN's electronic states, and only rVV10 has long-range dispersion. Nothing relaxes, so it's more than a desorption energy.", "eV": {"r²SCAN": 8.51, "r²SCAN+rVV10": 8.6, "PBEsol": 8.99, "RPBE": 8.06, "HSE06": 8.02}, "the_methods": "agree that it costs energy", "spread_eV": 0.97, "spread_%_of_r²SCAN's": 11.4, "moments_in_r²SCAN_μB": {"free O": 2, "the slab that is left": 0.02}}, "trials_in_r²SCAN": [{"kick_eV": 9.428, "outcome": "the O turned back", "after_fs": 120, "steps_calculated": 61, "highest_rise_Å": 3.24, "gained_by_changes_of_spin_state_eV": 0.06, "drift_of_the_total_energy_%_of_the_kick": 0.1}, {"kick_eV": 9.947, "outcome": "O leaves", "after_fs": 83, "steps_calculated": 51, "highest_rise_Å": 3.9, "kinetic_energy_along_the_normal_eV": 0.53, "binding_that_remains_eV": 0.15, "spare_eV": 0.39, "gained_by_changes_of_spin_state_eV": 0.04, "drift_of_the_total_energy_%_of_the_kick": 0.0}, {"kick_eV": 12.21, "outcome": "O leaves", "after_fs": 47, "steps_calculated": 42, "highest_rise_Å": 3.69, "kinetic_energy_along_the_normal_eV": 3.15, "binding_that_remains_eV": 0.2, "spare_eV": 2.9, "gained_by_changes_of_spin_state_eV": 0.41, "drift_of_the_total_energy_%_of_the_kick": 0.4}], "the_slowest_flight_that_left": {"about": "In r²SCAN, after the kick of 9.947 eV. The rise, the kinetic energy and the pull are along the normal, for the centre of mass of the kicked atoms with any ligands that hung on them, less any that have broken away. Their moment is that within the PAW spheres, which hold only part of it.", "columns": ["fs", "rise_Å", "kinetic_energy_eV", "the_cell's_potential_energy_eV", "pull_back_eV_per_Å", "moment_μB"], "rows": [[5.09, 0.54, 7.91, 2.04, 5.96, 0.0], [11.2, 1.06, 4.74, 5.01, 4.97, 0.59], [18.98, 1.59, 3.05, 6.4, 2.54, 0.89], [26.69, 2.01, 2.14, 7.11, 1.89, 1.08], [37.64, 2.51, 1.35, 7.69, 1.26, 1.2], [52.86, 3.05, 0.84, 8.1, 0.63, 1.3], [70.17, 3.56, 0.61, 8.15, 0.33, 1.36]], "hardest_pull_eV_per_Å": 6.24, "at_a_rise_of_Å": 0.71, "as_O_comes_clear": {"angle_from_the_normal_deg": 41, "kinetic_energy_of_its_sideways_motion_eV": 0.39, "kinetic_energy_of_the_slab_eV": 0.77, "largest_move_of_an_atom_of_the_slab_Å": 0.74}}, "least_energy_of_a_particle_that_could_give_the_kick": {"about": "By the kinematics of one elastic head-on collision, from the r²SCAN threshold. They hold only for one direct hit from behind the atom, as by an electron that has crossed a thin foil, and aren't thresholds for a plasma's ions.", "an_ion_eV": {"He": 15.1, "Ne": 9.82, "Ar": 11.9, "Kr": 18.0, "Xe": 25.0}, "an_electron_keV": 66.3}, "tests_of_the_method": {"The frozen removal energy in r²SCAN on a shifted 2×2 mesh": {"eV": 8.51, "difference_eV": 0.0, "difference_%": 0.0}}, "structure": {"about": "In Å, with atoms counted from 0.", "cell": [[11.325, 0.0, 0.0], [0.0, 10.247, 0.0], [0.0, 0.0, 26.8]], "symbols": ["O", "O", "O", "O", "O", "O", "Ti", "Ti", "Ti", "Ti", "Ti", "Ti", "O", "O", "O", "O", "O", "O", "O", "O", "O", "O", "O", "O", "Ti", "Ti", "Ti", "Ti", "Ti", "Ti", "O", "O", "O", "O", "O", "O", "O", "O", "O", "O", "O", "O", "Ti", "Ti", "Ti", "Ti", "Ti", "Ti", "O", "O", "O", "O", "O", "O", "O", "O", "O", "O", "O", "O", "Ti", "Ti", "Ti", "Ti", "Ti", "Ti", "O", "O", "O", "O", "O", "O", "O", "O", "O", "O", "O", "O", "Ti", "Ti", "Ti", "Ti", "Ti", "Ti", "O", "O", "O", "O", "O", "O", "O", "O", "O", "O", "O", "O", "Ti", "Ti", "Ti", "Ti", "Ti", "Ti", "O", "O", "O", "O", "O", "O", "O", "O", "O", "O", "O", "O", "Ti", "Ti", "Ti", "Ti", "Ti", "Ti", "O", "O", "O", "O", "O", "O", "O", "O", "O", "O", "O", "O", "Ti", "Ti", "Ti", "Ti", "Ti", "Ti", "O", "O", "O", "O", "O", "O"], "positions": [[11.323, 1.525, 2.0], [3.773, 1.525, 2.0], [1.886, 6.649, 2.0], [7.548, 1.525, 2.0], [5.661, 6.649, 2.0], [9.436, 6.649, 2.0], [11.324, 3.12, 2.878], [3.774, 3.12, 2.878], [1.886, 8.243, 2.878], [7.549, 3.12, 2.878], [5.661, 8.243, 2.878], [9.436, 8.243, 2.878], [1.886, 3.627, 2.66], [5.661, 3.627, 2.66], [3.773, 8.751, 2.66], [9.436, 3.627, 2.66], [7.548, 8.751, 2.66], [11.323, 8.751, 2.66], [11.324, 5.083, 3.402], [3.773, 5.083, 3.402], [1.886, 10.207, 3.402], [7.548, 5.083, 3.402], [5.661, 10.207, 3.402], [9.436, 10.207, 3.402], [11.323, 0.345, 3.408], [3.773, 0.345, 3.408], [1.885, 5.469, 3.408], [7.548, 0.345, 3.408], [5.66, 5.469, 3.408], [9.435, 5.469, 3.408], [11.324, 2.171, 4.378], [3.774, 2.171, 4.378], [1.886, 7.295, 4.378], [7.549, 2.171, 4.378], [5.661, 7.295, 4.378], [9.436, 7.295, 4.378], [1.881, 5.029, 5.464], [5.66, 5.03, 5.463], [3.78, 10.153, 5.464], [9.44, 5.029, 5.464], [7.544, 10.153, 5.465], [-0.002, 10.154, 5.463], [-0.001, 1.655, 6.327], [3.775, 1.651, 6.326], [1.885, 6.774, 6.326], [7.548, 1.65, 6.327], [5.661, 6.779, 6.327], [9.437, 6.775, 6.327], [1.887, 2.059, 6.387], [5.661, 2.061, 6.384], [3.772, 7.182, 6.388], [9.435, 2.058, 6.389], [7.55, 7.183, 6.387], [-0.002, 7.184, 6.385], [-0.001, 3.554, 6.966], [3.774, 3.556, 6.968], [1.886, 8.68, 6.966], [7.549, 3.556, 6.966], [5.661, 8.677, 6.968], [9.436, 8.679, 6.968], [1.887, 3.938, 7.027], [5.662, 3.941, 7.025], [3.773, 9.062, 7.027], [9.435, 3.938, 7.027], [7.55, 9.061, 7.028], [-0.001, 9.064, 7.025], [0.0, 0.598, 7.871], [3.778, 0.6, 7.872], [1.879, 5.723, 7.872], [7.543, 0.599, 7.872], [5.663, 5.722, 7.871], [9.441, 5.723, 7.872], [1.883, 3.515, 9.002], [5.662, 3.513, 9.003], [3.776, 8.639, 9.002], [9.438, 3.515, 9.002], [7.544, 8.639, 9.003], [-0.001, 8.637, 9.003], [-0.002, 0.176, 9.843], [3.774, 0.181, 9.844], [1.885, 5.304, 9.844], [7.547, 0.181, 9.845], [5.662, 5.3, 9.843], [9.437, 5.304, 9.844], [1.887, 0.566, 9.902], [5.66, 0.571, 9.899], [3.772, 5.69, 9.898], [9.435, 0.565, 9.9], [7.55, 5.689, 9.902], [-0.002, 5.695, 9.9], [-0.002, 2.053, 10.492], [3.772, 2.056, 10.502], [1.888, 7.178, 10.503], [7.55, 2.055, 10.502], [5.661, 7.177, 10.493], [9.435, 7.179, 10.501], [1.884, 2.464, 10.551], [5.661, 2.463, 10.554], [3.775, 7.586, 10.55], [9.437, 2.463, 10.55], [7.547, 7.587, 10.551], [-0.002, 7.586, 10.554], [1.876, 4.218, 11.405], [5.661, 4.219, 11.407], [3.783, 9.342, 11.405], [9.445, 4.217, 11.405], [7.539, 9.342, 11.406], [-0.002, 9.343, 11.407], [1.875, 1.974, 12.508], [5.662, 1.973, 12.509], [3.785, 7.096, 12.506], [9.445, 1.973, 12.507], [7.537, 7.097, 12.508], [-0.002, 7.097, 12.509], [1.886, 3.804, 13.46], [5.661, 3.802, 13.461], [3.773, 8.928, 13.456], [9.436, 3.804, 13.458], [7.547, 8.928, 13.459], [-0.002, 8.926, 13.461], [-0.002, 4.202, 13.457], [3.773, 4.196, 13.455], [1.886, 9.321, 13.453], [7.549, 4.197, 13.455], [5.661, 9.326, 13.456], [9.435, 9.32, 13.455], [-0.002, 0.513, 14.256], [3.771, 0.522, 14.245], [1.889, 5.645, 14.247], [7.551, 0.521, 14.247], [5.661, 5.637, 14.256], [9.434, 5.645, 14.246], [1.882, 1.028, 14.026], [5.661, 1.026, 14.026], [3.777, 6.153, 14.025], [9.439, 1.028, 14.025], [7.545, 6.152, 14.026], [-0.002, 6.15, 14.026], [1.875, 2.638, 14.893], [5.663, 2.637, 14.894], [3.784, 7.763, 14.89], [9.446, 2.638, 14.891], [7.536, 7.762, 14.893], [-0.001, 7.761, 14.894]], "held_atoms": [0, 1, 2, 3, 4, 5, 6, 7, 8, 9, 10, 11, 12, 13, 14, 15, 16, 17, 18, 19, 20, 21, 22, 23, 24, 25, 26, 27, 28, 29, 30, 31, 32, 33, 34, 35], "kicked_atoms": [138], "direction_of_the_kick": [0, 0, 1], "moves_of_over_0.2_Å_by_the_end_of_the_trial_at_9.947_eV": {"O 108": [0.01, 0.22, 0.7], "Ti 114": [0.0, 0.22, -0.23], "O 120": [0.04, -0.03, 0.32], "O 121": [-0.04, -0.02, 0.31], "O 126": [-0.06, -0.01, 0.33], "O 127": [0.05, 0.0, 0.34], "Ti 132": [0.0, -0.23, 0.44], "O 138": [-0.04, -1.39, 3.9]}}, "run_times": ["r²SCAN relaxation in VASP (144 atoms): 3,205 s on 32 vCPUs (AMD EPYC).", "single point in VASP (r²SCAN), 6 runs (143 to 144 atoms): 202 to 2,538 s each on 32 vCPUs (AMD EPYC).", "single points of a free atom or molecule in VASP, in several spin states (r²SCAN) (1 atoms): 37 s on 16 vCPUs (AMD EPYC).", "a leg of a r²SCAN trajectory in VASP, 15 runs (144 atoms): 2,565 to 9,543 s each on 32 vCPUs (AMD EPYC, Intel Xeon).", "single points in VASP (r²SCAN, r²SCAN+rVV10, PBEsol, RPBE), 2 runs (143 to 144 atoms): 353 to 1,201 s each on 32 vCPUs (AMD EPYC).", "single points of a free atom or molecule in VASP, in several spin states (r²SCAN, r²SCAN+rVV10, PBEsol, RPBE) (1 atoms): 45 s on 16 vCPUs (AMD EPYC).", "r²SCAN single point in VASP, with Bader's charges by critic2 (144 atoms): 219 s on 32 vCPUs (Intel Xeon).", "single points in VASP (r²SCAN, HSE06), 2 runs (143 to 144 atoms): 1,520 to 17,457 s each on 32 vCPUs (AMD EPYC).", "single points of a free atom or molecule in VASP, in several spin states (r²SCAN, HSE06) (1 atoms): 55 s on 16 vCPUs (AMD EPYC)."]}